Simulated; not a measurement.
{"formula": "Na6CuF8", "space_group": "I4/mmm", "property": "effective masses", "method": {"name": "r²SCAN without spin–orbit coupling or phonons, as the bare bands' conductivity masses, averaged over each edge's carriers at 300 K", "program": "The DFT code and BoltzTraP2 26.3.1"}, "notes": ["A carrier's mass is the harmonic mean over directions.", "The distance to the next band is the least at one k-point, among the states within 0.1 eV of the edge.", "A density-of-states mass is that of one band with both spins which would hold as many carriers.", "The moments are held in their order, which a real crystal may have lost at 300 K. Another order, even of nearly the same energy, can halve or double a heavy mass.", "Values are capped at 50 mₑ. A heavier mass is only rough, and the interpolation's noise can make it far too light.", "Coordinates of k are in the reciprocal axes of the conventional cell.", "The remaining notes are on the crystal's structure and ground state.", "r²SCAN can choose the wrong magnetic order, or give one to a crystal that really has none."], "caution": "Some of these results are doubtful; see the notes after them.", "values": {"electron_mass_mₑ": 17, "electron_masses_by_direction_mₑ": {"in the ab plane": 12, "along c": "over 50"}, "electron_density_of_states_mass_mₑ": 10, "effective_density_of_conduction_states_at_300_K_per_cm3": 8.2e+20, "conduction_bottom_at": "zone-boundary point k = (0.5, 0.5, 0.5)", "distance_to_the_next_conduction_band_of_its_spin_eV": 3.08, "distance_to_the_conduction_bottom_of_the_other_spin_eV": 2.95, "hole_mass_mₑ": 30, "hole_masses_by_direction_mₑ": {"in the ab plane": 42, "along c": 19}, "hole_density_of_states_mass_mₑ": 12, "effective_density_of_valence_states_at_300_K_per_cm3": 9.8e+20, "valence_top_at": "Γ", "distance_to_the_next_valence_band_of_its_spin_eV": 1.17, "distance_to_the_valence_top_of_the_other_spin_eV": 0.72}, "structure": {"cell": {"a": 6.439, "c": 9.248}, "sites": [["Na", "4c", 0, 0.5, 0], ["Na", "8f", 0.25, 0.25, 0.25], ["Cu", "2a", 0, 0, 0], ["F", "4d", 0, 0.5, 0.25], ["F", "4e", 0, 0, 0.243], ["F", "8h", 0.213, 0.213, 0]], "relaxed_in": "r²SCAN", "starting_structure": "a calculated one, made by putting other elements into a structure from the Materials Project or the Crystallography Open Database and relaxing it with the learned potential PET-OMat"}, "ground_state": {"method": "r²SCAN", "program": "dft", "energy_above_hull_meV_per_atom": 14, "magnetic_order": "ferromagnetic", "kind_of_order_is_decided_in_this_method": false}, "notes_on_the_results": {"notes": ["Electrons, whose edge lies at the zone-boundary point k = (0.5, 0.5, 0.5): 11.6 mₑ in the ab plane and 2600 along c, with a harmonic mean of 17.3. Their density-of-states mass, that of one band with both spins which would hold as many carriers as all their valleys do, is 10.2 mₑ. At the edge's own wavevector, the next band of its spin lies 5.76 eV higher. Among the states within 0.1 eV of the edge, that vertical distance falls to about 3.08 eV. The other spin's edge lies about 2.95 eV higher.", "The gap of these bands, 1.19 eV, is well under HSE06's, 4.49, but HSE06 can overstate the gaps of such compounds, so either may be the nearer.", "The remaining notes are on the crystal's structure and ground state.", "The crystal's relaxation began in space group Fm-3m with 15 atoms in the primitive cell, and didn't keep that symmetry.", "The magnetic order is undecided, since the lowest states are too close to rank with confidence.", "Without a U, the gap in r²SCAN of a compound with moments on an open d shell can be several times too narrow."], "on_the_method": {"known_error": "We have no test on magnets or on bands as narrow as its electrons' and holes', whose masses depend strongly on the functional, and whose real carriers often hop as small polarons."}}, "run_times": {"this_property": ["r²SCAN single point with band energies, 4 runs (15 atoms, 200 k-points, spin-polarised): from 11 s (bands at 40 k-points) to 41 s (bands at 320 k-points) on 16 vCPUs (Intel Xeon), summing to 1.8 min.", "BoltzTraP2, band interpolation and Boltzmann transport (15 atoms, 2 bands, 53 irreducible k-points): 3 s on 4 vCPUs (Intel Xeon).", "Together these used 29 vCPU-minutes."]}}